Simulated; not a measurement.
{"material": "amorphous SiO₂/largely crystalline HfO₂ with an oxide layer of 50% Mg and 50% Tm, at 3.6×10¹⁴ cations/cm²", "family": "thinner and thicker dipole layers between amorphous silica and largely crystalline hafnia", "design": {"dopant": "Mg", "codopant": "Tm", "share": 50, "cations": 4}, "added_cations_1e14_per_cm2": {"Mg": 1.81, "Tm": 1.81}, "method": "Learned potentials made this structure. NEP89 quenched the two films, and PET-MAD relaxed them, and then, with every mass set to 25 u, melted the middle of the stack at 5000 K, held it at 3200 K for 4.5 ps, cooled it to 1400 K in 9 ps and then to 100 K, and relaxed it. r²SCAN in our DFT code at 500 eV (PAW, Γ point, dipole correction) then relaxed it for up to 12 steps, towards 0.12 eV/Å. Atoms tagged 0 stayed where the potentials put them, and those tagged 2 moved as one body. The undoped stacks' and crystalline oxides' values were calculated beforehand in our DFT code, with the same PAW files. A threshold shift is the vacuum step of a blank, which is the same stack with a layer of HfO₂, less this stack's. The learned potential is poor for open 4f shells, so it melted Lu in place of Tm, and only the DFT relaxation tells the two apart. There Tm is trivalent, with its 4f electrons held in the core, so their levels are left out of the gap. The blank's layer has as many cations as this one. What HSE06 adds to the blank is taken from a blank with eight. No cell was tested for whether bonds still join the silica to the hafnia.", "check_against_measurements": "At this dose the method failed its check. With La, Al and Y, mean shifts from the blank were 0.165 V off, where predicting no shift gives 0.166, though the three came out in the measured order. From the stack with no layer, which wasn't the check's zero, they were 0.05 V off. The measured values were interpolated or scaled from other doses, and the other elements and quantities are unchecked at this one. Measured with Mg alone, in other stacks: −0.2 V (Ritzenthaler et al., ICICDT 2015) and −0.5 V (Sato et al., VLSI Symposium 2008), both at unknown doses. No measured shift was compared for Tm.", "limits": "There is no silicon channel, gate metal or fixed charge, and the layer was put at the interface by hand. The potentials have no explicit long-range electrostatics. PET-MAD's energies favour large dipoles more than r²SCAN's do, so it probably exaggerates differences between layers. The slab's free faces can set its gap. The melt's height is fixed by an assumed volume for each oxide, which the added thickness mostly repeats.", "note": "This is one small glass. Its step scatters from glass to glass by 0.6 to 1.2 V, depending on the layer, so only the mean of many is a prediction. A state's shares are as our DFT code divides it among the atoms, and another division would give other shares.", "caution": "Some of these results are doubtful; see the notes after them.", "zero_of_the_shifts": "The blank only adds HfO₂ to HfO₂, which should shift nothing, yet its vacuum step lies 0.21 ± 0.05 V from that of the stack with no layer, for an unknown cause. So the zero of these shifts is unsure by about that much, and those from the blank were mostly more negative than the measured ones.", "threshold_shift_of_all_cells_V": {"mean": -0.26, "standard_error": 0.084, "cells": 127, "mean_from_the_stack_with_no_layer": -0.047}, "r2SCAN": {"vacuum_step_hafnia_less_silica_eV": -1.066, "slab_gap_eV": 4.399, "highest_filled_state_shares": {"Si": 0.0, "O": 0.95, "Hf": 0.05, "Tm": 0.0, "Mg": 0.0}, "lowest_empty_state_shares": {"Si": 0.02, "O": 0.48, "Hf": 0.45, "Tm": 0.04, "Mg": 0.01}, "threshold_shift_V": -0.466, "largest_force_left_eV_per_angstrom": 0.313, "dopants": {"Mg": {"effective_coordination_number": 4.39, "oxygen_bond_angstrom": 2.041, "share_of_its_oxygens_on_Si": 0.3, "share_of_its_oxygens_on_Hf": 0.9}, "Tm": {"effective_coordination_number": 5.0, "oxygen_bond_angstrom": 2.227, "share_of_its_oxygens_on_Si": 0.36, "share_of_its_oxygens_on_Hf": 0.91}}, "Si_O_Si_bridges": 42, "oxygens_on_one_Si": 12, "O_O_bonds": 0}, "structure_from_the_learned_potentials": {"cell_angstrom": [10.5, 10.5, 27.0], "elements": "Si O O Si O O O O O O O O O O Si O O O O Si O Si O Si O O O Si O O Si O Si Si O O O O O Si O O Si Si Si Si Si O O O O O O Si Si O O O Si Si Si Si O O O O O O Si Si O O O O Hf O O Hf Hf O O Hf O O O O O Hf Hf O O Hf Hf O O Hf O O O O O Hf O O O Hf Hf Hf O O Hf O O O Hf O O O O O O O O Hf O Hf Hf Hf Hf O O O O O O O O Hf Hf Hf Hf O O O Tm O O Mg Mg Tm O O O", "tags": "100111110011010010000000101011011001100100010100000110010011110011111001221221222221111112221121211121212221121212221122112211212111221212221111111111111", "positions_angstrom": [[5.484, 4.482, 9.434], [6.033, 1.217, 6.122], [3.886, 8.082, 8.438], [3.153, 3.184, 10.816], [6.058, 1.483, 13.939], [9.837, 4.501, 12.028], [10.325, 10.439, 9.672], [6.212, 2.973, 9.439], [4.447, 2.524, 7.848], [1.002, 2.716, 5.085], [4.029, 2.742, 12.068], [7.882, 2.934, 11.626], [8.086, 0.843, 7.807], [1.408, 8.124, 9.55], [3.244, 1.565, 8.378], [6.092, 9.52, 7.654], [2.555, 8.893, 13.783], [9.304, 9.105, 7.856], [6.905, 5.936, 5.85], [1.547, 9.244, 5.688], [5.449, 5.414, 8.1], [9.769, 4.477, 8.317], [0.288, 3.91, 7.217], [2.596, 6.413, 5.812], [9.008, 8.927, 17.008], [10.462, 9.365, 5.409], [7.855, 9.884, 9.958], [6.982, 0.121, 6.824], [4.15, 6.928, 14.391], [1.592, 5.816, 12.183], [2.14, 1.703, 5.7], [1.593, 3.463, 11.304], [3.946, 8.537, 14.523], [4.805, 9.402, 8.625], [7.857, 9.764, 5.756], [8.812, 3.458, 9.165], [5.022, 9.662, 13.994], [8.753, 5.523, 7.627], [1.642, 5.239, 5.214], [6.436, 10.472, 13.578], [5.622, 3.816, 5.949], [9.032, 7.354, 5.793], [8.516, 5.862, 6.063], [8.66, 3.704, 12.851], [4.952, 2.414, 6.298], [0.568, 9.176, 10.484], [9.152, 8.893, 6.221], [4.192, 6.049, 5.792], [2.104, 0.169, 5.148], [2.278, 7.878, 5.106], [9.487, 4.816, 5.202], [2.898, 1.902, 9.878], [1.583, 9.915, 11.526], [5.515, 5.344, 6.465], [2.284, 7.912, 8.189], [5.365, 9.169, 10.125], [2.138, 6.531, 7.366], [2.01, 1.713, 7.336], [8.911, 10.303, 8.843], [1.568, 9.993, 13.146], [0.678, 4.918, 11.209], [7.543, 3.575, 10.186], [3.814, 0.082, 8.216], [1.738, 9.137, 7.292], [0.239, 5.089, 9.607], [10.038, 8.383, 11.439], [3.965, 4.384, 10.062], [6.378, 0.079, 11.966], [6.73, 9.364, 10.973], [0.465, 4.179, 5.627], [3.65, 2.209, 5.35], [7.34, 8.222, 11.948], [7.181, 10.284, 21.849], [1.933, 3.273, 21.866], [7.248, 8.315, 17.674], [1.934, 10.278, 21.854], [4.377, 6.77, 21.915], [2.367, 8.85, 17.774], [5.806, 3.273, 20.375], [9.621, 3.277, 21.912], [7.181, 3.28, 21.842], [0.561, 10.278, 20.382], [9.622, 6.78, 21.906], [8.636, 4.37, 16.184], [2.171, 0.993, 13.451], [7.703, 4.778, 13.581], [3.255, 3.238, 17.872], [4.78, 3.47, 16.603], [10.183, 7.17, 16.611], [1.933, 6.78, 21.865], [4.377, 3.268, 21.91], [0.563, 3.279, 20.391], [10.338, 3.321, 15.917], [3.312, 0.083, 17.78], [9.946, 5.028, 20.097], [4.136, 1.775, 13.722], [1.97, 8.526, 19.903], [0.773, 10.35, 18.244], [8.804, 1.572, 16.708], [3.957, 3.381, 14.71], [7.218, 8.527, 19.898], [8.968, 8.508, 13.112], [9.944, 8.529, 20.091], [3.203, 6.951, 18.005], [1.972, 5.03, 19.91], [8.476, 8.528, 21.48], [3.225, 1.52, 21.488], [7.05, 1.474, 17.641], [5.535, 1.678, 16.395], [7.219, 5.036, 19.893], [2.033, 1.541, 17.83], [4.376, 10.27, 21.913], [6.251, 3.308, 18.226], [9.622, 10.278, 21.905], [8.472, 1.528, 21.476], [7.216, 1.529, 19.891], [6.014, 5.078, 16.242], [6.51, 7.625, 15.875], [9.945, 1.531, 20.092], [4.69, 1.521, 20.091], [1.206, 3.654, 14.454], [9.44, 2.666, 13.837], [4.695, 5.024, 20.1], [3.225, 8.52, 21.488], [1.001, 1.567, 16.098], [2.028, 5.156, 17.779], [8.473, 5.028, 21.48], [7.641, 5.838, 15.243], [5.807, 10.274, 20.38], [0.669, 3.452, 17.983], [6.428, 10.147, 18.148], [8.39, 6.53, 17.351], [1.969, 1.533, 19.903], [4.693, 8.522, 20.097], [5.914, 6.822, 18.286], [7.183, 6.779, 21.859], [1.046, 8.619, 16.262], [0.564, 6.779, 20.388], [5.812, 6.774, 20.385], [3.228, 5.021, 21.493], [4.699, 6.763, 16.587], [9.178, 7.144, 14.614], [3.42, 5.194, 16.275], [0.661, 6.727, 18.309], [10.126, 10.435, 16.086], [0.814, 5.486, 16.072], [0.062, 9.842, 13.795], [7.372, 4.958, 17.955], [0.804, 2.468, 13.032], [2.421, 5.304, 14.218], [6.77, 5.056, 10.329], [3.852, 8.638, 16.157], [7.829, 9.875, 14.125]]}, "structure_after_r2SCAN": {"cell_angstrom": [10.5, 10.5, 27.0], "elements": "Si O O Si O O O O O O O O O O Si O O O O Si O Si O Si O O O Si O O Si O Si Si O O O O O Si O O Si Si Si Si Si O O O O O O Si Si O O O Si Si Si Si O O O O O O Si Si O O O O Hf O O Hf Hf O O Hf O O O O O Hf Hf O O Hf Hf O O Hf O O O O O Hf O O O Hf Hf Hf O O Hf O O O Hf O O O O O O O O Hf O Hf Hf Hf Hf O O O O O O O O Hf Hf Hf Hf O O O Tm O O Mg Mg Tm O O O", "tags": "100111110011010010000000101011011001100100010100000110010011110011111001221221222221111112221121211121212221121212221122112211212111221212221111111111111", "positions_angstrom": [[5.499, 4.534, 9.457], [6.033, 1.217, 6.122], [3.886, 8.082, 8.438], [3.189, 3.235, 10.841], [6.193, 2.081, 13.748], [9.893, 4.798, 11.942], [10.358, 10.592, 9.534], [6.233, 3.03, 9.485], [4.447, 2.524, 7.848], [1.002, 2.716, 5.085], [4.107, 2.698, 12.015], [7.927, 3.19, 11.687], [8.086, 0.843, 7.807], [1.473, 8.272, 9.571], [3.244, 1.565, 8.378], [6.092, 9.52, 7.654], [2.449, 9.387, 13.521], [9.304, 9.105, 7.856], [6.905, 5.936, 5.85], [1.547, 9.244, 5.688], [5.449, 5.414, 8.1], [9.769, 4.477, 8.317], [0.288, 3.91, 7.217], [2.596, 6.413, 5.812], [8.708, 9.728, 16.762], [10.462, 9.365, 5.409], [7.909, 9.892, 9.942], [6.982, 0.121, 6.824], [4.159, 7.606, 14.105], [1.645, 6.189, 11.804], [2.14, 1.703, 5.7], [1.685, 3.695, 11.391], [3.868, 9.198, 14.254], [4.805, 9.402, 8.625], [7.857, 9.764, 5.756], [8.83, 3.477, 9.193], [4.934, 10.395, 13.798], [8.753, 5.523, 7.627], [1.642, 5.239, 5.214], [6.475, 11.065, 13.366], [5.622, 3.816, 5.949], [9.032, 7.354, 5.793], [8.516, 5.862, 6.063], [8.651, 4.156, 12.793], [4.952, 2.414, 6.298], [0.659, 9.424, 10.409], [9.152, 8.893, 6.221], [4.192, 6.049, 5.792], [2.104, 0.169, 5.148], [2.278, 7.878, 5.106], [9.487, 4.816, 5.202], [2.838, 2.029, 9.832], [1.608, 10.368, 11.346], [5.515, 5.344, 6.465], [2.284, 7.912, 8.189], [5.342, 9.287, 10.146], [2.138, 6.531, 7.366], [2.01, 1.713, 7.336], [8.931, 10.335, 8.806], [1.529, 10.58, 12.956], [0.736, 5.098, 11.077], [7.56, 3.678, 10.198], [3.814, 0.082, 8.216], [1.738, 9.137, 7.292], [0.273, 5.143, 9.499], [10.127, 8.678, 11.408], [3.997, 4.455, 10.095], [6.464, 0.474, 11.759], [6.704, 9.6, 10.948], [0.465, 4.179, 5.627], [3.65, 2.209, 5.35], [7.257, 8.556, 12.058], [6.84, 11.087, 21.588], [1.592, 4.076, 21.605], [6.96, 9.093, 17.416], [1.593, 11.08, 21.593], [4.036, 7.573, 21.654], [2.016, 9.625, 17.495], [5.465, 4.076, 20.114], [9.28, 4.08, 21.651], [6.84, 4.083, 21.582], [0.22, 11.081, 20.122], [9.282, 7.583, 21.645], [8.267, 5.049, 16.02], [2.183, 1.492, 13.475], [7.714, 5.332, 13.388], [2.867, 4.036, 17.56], [4.393, 4.308, 16.328], [9.872, 8.001, 16.437], [1.592, 7.583, 21.604], [4.036, 4.071, 21.649], [0.222, 4.082, 20.13], [10.115, 4.217, 15.782], [2.958, 0.864, 17.422], [9.605, 5.83, 19.836], [4.227, 2.23, 13.907], [1.628, 9.328, 19.642], [0.46, 11.124, 18.014], [8.261, 2.176, 16.532], [3.836, 4.106, 14.323], [6.877, 9.33, 19.637], [8.982, 9.045, 12.965], [9.603, 9.332, 19.83], [2.909, 7.716, 17.728], [1.632, 5.833, 19.649], [8.135, 9.331, 21.219], [2.884, 2.323, 21.227], [6.558, 2.205, 17.378], [4.981, 2.429, 15.994], [6.878, 5.838, 19.633], [1.64, 2.284, 17.572], [4.035, 11.073, 21.652], [5.824, 4.079, 17.913], [9.281, 11.081, 21.645], [8.131, 2.331, 21.216], [6.875, 2.331, 19.63], [5.718, 5.841, 15.949], [6.258, 8.412, 15.638], [9.604, 2.334, 19.832], [4.349, 2.324, 19.83], [1.081, 4.581, 14.37], [9.374, 3.226, 13.925], [4.354, 5.827, 19.839], [2.884, 9.323, 21.227], [0.597, 2.355, 15.83], [1.725, 5.966, 17.542], [8.132, 5.83, 21.219], [7.405, 6.491, 14.981], [5.466, 11.077, 20.119], [0.331, 4.174, 17.829], [5.995, 10.89, 17.877], [8.086, 7.29, 17.111], [1.628, 2.336, 19.642], [4.352, 9.324, 19.836], [5.615, 7.591, 18.032], [6.842, 7.582, 21.598], [0.722, 9.44, 15.975], [0.223, 7.581, 20.127], [5.471, 7.577, 20.124], [2.887, 5.824, 21.232], [4.443, 7.527, 16.355], [9.028, 7.744, 14.456], [3.102, 5.985, 15.961], [0.424, 7.648, 18.084], [9.624, 11.269, 15.628], [0.328, 6.192, 16.085], [-0.03, 10.53, 13.479], [7.059, 5.713, 17.701], [0.842, 2.996, 13.324], [2.589, 5.885, 13.733], [6.796, 5.16, 10.289], [3.616, 9.358, 15.862], [7.86, 10.499, 13.991]]}, "notes_on_the_results": {"known_limit": "Where our DFT code holds a lanthanide's 4f shell in the core, it uses pslibrary's PAW files with an added f projector. That projector was set by agreement with VASP, so a repeat in VASP isn't wholly independent. "}, "run_times": ["melt and quench of 2 cells with the learned potential PET-MAD, 64 runs (153 atoms): 1,889 to 3,567 s each on 4 vCPUs (AMD EPYC, Intel Xeon).", "r²SCAN relaxation in our DFT code, 128 runs (153 atoms): 100 to 646 s each on 16 vCPUs (AMD EPYC, Intel Xeon).", "HSE06 single point in our DFT code, 4 runs (153 atoms): 414 to 759 s each on 16 vCPUs (AMD EPYC)."]}